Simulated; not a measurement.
{"formula": "NiIrPt", "space_group": "P4mm", "property": "magnetic ground state among collinear orders", "method": {"name": "r²SCAN", "program": "dft", "known_error": "On metals of V to Ni other than oxides and halides in our tests, it told rightly whether a magnet has a net moment or is an antiferromagnet in 82 of 96, made strong magnets' net moments 14% too large on average, and gave moments to 13 of 22 that have no magnetic order. Its competing phases and elements may have used any of our builds. Put on one zero, their energies agreed within 0.13 meV per atom in nine of ten, but about one magnetic run in fifty ended in another state."}, "notes": ["The moments are spins alone, and a site's is that within a sphere whose radius is about 0.4 of its atom's shortest bond.", "A label such as Ni1 counts that element's sites, in the structure's order.", "The values with spin–orbit coupling rest on a further run, with no atom moved and the spins started along c. All the others leave it out.", "Plain r²SCAN's moments in the antiferromagnetic metals that we tested were about right where the measured ones are large, but 1 to 2 μB too high where those are about 2 μB or less. Plain r²SCAN also gives moments, small or large, to many metals that have no magnetic order."], "caution": "Some of these results are doubtful; see the notes after them.", "values": {"magnetic_order": "antiferromagnetic", "kind_of_order_is_decided_in_this_method": true, "net_moment_μB_per_formula_unit": 0.0, "site_moments_μB": {"Ni1": [1.0, -1.0], "Ni2": [0.75, -0.75], "Ir1": [0.28, -0.28]}, "with_spin_orbit": {"sizes_of_spin_moments_μB": {"Ni": {"from": 0.67, "to": 0.96}, "Ir": {"from": 0.0, "to": 0.22}}}, "without_it_on_the_same_k_points": {"sizes_of_spin_moments_μB": {"Ni": {"from": 0.73, "to": 1.0}, "Ir": {"from": 0.0, "to": 0.26}}}, "list_of_orders": [{"order": "the ground state's order (spins opposed in all of the Ni1–Ni1 pairs at 2.71 Å, all of the Ni1–Ni2 pairs at 3.58 Å and none at 7.41 Å)", "energy_meV_per_magnetic_atom": -0.7}, {"order": "parallel spins (0.3 μB on Pt)", "energy_meV_per_magnetic_atom": 0}, {"order": "spins opposed in none of the Ni2–Pt1 pairs at 2.63 Å, none of the Ni1–Ni1 pairs at 2.71 Å, none of the Ni1–Ni2 pairs at 3.58 Å and all at 7.41 Å (0.3 μB on Pt)", "energy_meV_per_magnetic_atom": 2.1}]}, "structure": {"cell": {"a": 2.713, "c": 10.982}, "sites": [["Ni", "1a", 0, 0, 0], ["Ni", "1a", 0, 0, 0.3258], ["Ir", "1a", 0, 0, 0.6536], ["Ir", "1b", 0.5, 0.5, 0.4843], ["Pt", "1b", 0.5, 0.5, 0.1621], ["Pt", "1b", 0.5, 0.5, 0.8375]], "relaxed_in": "r²SCAN", "starting_structure": "a calculated one from the Alexandria database"}, "ground_state": {"method": "r²SCAN", "program": "dft", "energy_above_hull_meV_per_atom": 46}, "notes_on_the_results": {"notes": ["By their coarse meshes of k-points, the list's energies can be several meV off.", "Spins are opposed in all of the Ni1–Ni1 pairs at 2.71 Å and in all of the Ni2–Ni2 pairs at 2.71 Å.", "This is the lowest state found from 15 collinear starts. The list's distances and energies, per Ni, are from rougher runs with fewer k-points, on the structure relaxed from parallel spins. With the two compared states relaxed and with the full k-points, this state lies 4.5 meV per Ni below parallel spins. The list leaves out further states, from +13.9 up."]}}